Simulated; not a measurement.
{"formula": "Ba2Zn2AsPO", "space_group": "Cm", "property": "band gap under pressure", "method": {"name": "r²SCAN, from cells of slightly less and more volume with the shape and atoms relaxed, at 0 K", "program": "dft", "known_error": "In our tests of r²SCAN on nine mostly stiff crystals without moments, the gap's dE/d ln V was on average 1.0 eV from the measured one and its dE/dP 7 meV per GPa, though a soft crystal's error per GPa can be many times that."}, "notes": ["The remaining notes are on the crystal's structure and ground state.", "The gap of an oxide of Zn, Cd, In or tetravalent Sn in r²SCAN is often half the real one."], "caution": "Some of these results are doubtful; see the notes after them.", "values": {"gap_slope_with_pressure_meV_per_GPa": -13.1, "gap_slope_with_log_volume_eV": 0.76, "least_direct_gap_slope_with_log_volume_eV": 0.25, "hydrostatic_bulk_modulus_GPa": 57.6}, "structure": {"cell": {"a": 12.127, "b": 4.076, "c": 7.43, "beta": 122.44}, "sites": [["Ba", "2a", 0, 0, 0], ["Ba", "2a", 0.0906, 0, 0.5762], ["Zn", "2a", 0.3505, 0, 0.1974], ["Zn", "2a", 0.7364, 0, 0.3608], ["As", "2a", 0.355, 0, 0.5588], ["P", "2a", 0.7386, 0, 0.023], ["O", "2a", 0.5437, 0, 0.2831]], "relaxed_in": "r²SCAN", "starting_structure": "a calculated one from the Open Quantum Materials Database"}, "ground_state": {"method": "r²SCAN", "program": "dft", "energy_above_hull_meV_per_atom": 37, "band_gap_eV": 1.15, "magnetic_order": "none"}, "notes_on_the_results": {"notes": ["With 2% less and more volume (steps of 0.02 in ln V), and the shape and atoms relaxed, the pressure changes by +1.21 and −1.09 GPa, which is a bulk modulus of 57.6 GPa. Each 1% of volume changes a by 0.29%, b by 0.25% and c by 0.45%, and the angles too.", "The r²SCAN gap changes by −17 meV when squeezed and by +13 meV when stretched, so dE/d ln V is 0.76 eV and dE/dP is −13.1 meV per GPa.", "The least direct gap changes by −5 meV when squeezed and by +5 meV when stretched, so its dE/d ln V is 0.25 eV and its dE/dP is −4.3 meV per GPa.", "A slope of under 1 eV in the volume is within the method's error, so even its sign is unsure."]}, "run_times": {"this_property": ["r²SCAN relaxation in a fixed cell, 7 runs (7 atoms, 240 k-points): from 9 s (1 step) to 17 s (4 steps) on 16 vCPUs (AMD EPYC), summing to 91 s.", "r²SCAN single point with band energies, 3 runs (7 atoms, 60 k-points, bands at 74 k-points): 14 to 16 s each on 4 vCPUs (AMD EPYC), summing to 45 s.", "Together these used 27 vCPU-minutes."]}}